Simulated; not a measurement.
{"formula": "La4ScGa5", "space_group": "P4/mmm", "property": "electric field gradients and quadrupole couplings", "method": {"name": "r²SCAN", "program": "dft", "known_error": "In our tests on 74 crystals, 83 quadrupole couplings of various elements lay typically 10% from the measured ones, and within 25% four times in five, though small ones can be far off."}, "notes": ["The gradients are for atoms at rest. Vzz is the tensor's principal value of largest size. A coupling is the size of eQVzz/h, for the isotope's tabulated quadrupole moment Q (Stone, IAEA, INDC(NDS)-0833, 2021). A site's number counts its element's sites in the structure's order."], "caution": "Some of these results are doubtful; see the notes after them.", "values": {"sites": {"La1": {"Vzz_1e21_V_per_m2": -5.41, "asymmetry": 0.0, "isotope": "139La", "quadrupole_coupling_size_MHz": 26.9, "highest_NQR_line_MHz": 5.77}, "La2": {"Vzz_1e21_V_per_m2": -4.82, "asymmetry": 0.0, "isotope": "139La", "quadrupole_coupling_size_MHz": 24.0, "highest_NQR_line_MHz": 5.14}, "Sc": {"Vzz_1e21_V_per_m2": 1.56, "asymmetry": 0.0, "isotope": "45Sc", "quadrupole_coupling_size_MHz": 8.29, "highest_NQR_line_MHz": 1.78}, "Ga1": {"Vzz_1e21_V_per_m2": -2.67, "asymmetry": 0.0, "Vzz_axis": "along c", "isotope": "69Ga", "quadrupole_coupling_size_MHz": 11.0, "highest_NQR_line_MHz": 5.51}, "Ga2": {"Vzz_1e21_V_per_m2": -0.87, "asymmetry": 0.0, "Vzz_axis": "along c (towards a neighbouring Ga)", "isotope": "69Ga", "quadrupole_coupling_size_MHz": 3.62, "highest_NQR_line_MHz": 1.81}, "Ga3": {"Vzz_1e21_V_per_m2": -2.82, "asymmetry": 0.0, "Vzz_axis": "along c", "isotope": "69Ga", "quadrupole_coupling_size_MHz": 11.7, "highest_NQR_line_MHz": 5.84}}}, "structure": {"cell": {"a": 3.641, "c": 18.902}, "sites": [["La", "2g", 0, 0, 0.1857], ["La", "2g", 0, 0, 0.395], ["Sc", "1a", 0, 0, 0], ["Ga", "1d", 0.5, 0.5, 0.5], ["Ga", "2h", 0.5, 0.5, 0.0749], ["Ga", "2h", 0.5, 0.5, 0.2894]], "relaxed_in": "r²SCAN", "starting_structure": "a calculated one from the Alexandria database"}, "ground_state": {"method": "r²SCAN", "program": "dft", "energy_above_hull_meV_per_atom": 76, "magnetic_order": "none"}, "notes_on_the_results": {"notes": ["At Ga2, a coarser mesh of k-points changes the gradient by 9%.", "By Löwdin's projections, Ga1's p orbital along the axis of Vzz holds 0.74 electrons, and the two across it 0.69 each on average; Ga2's p orbital along the axis of Vzz holds 0.76 electrons, and the two across it 0.79 each on average; Ga3's p orbital along the axis of Vzz holds 0.75 electrons, and the two across it 0.69 each on average. These counts move charge from anions to cations, so they compare only between sites with like neighbours, and to about 0.03 electron. In our tests an imbalance of under 0.2 electron followed the gradient poorly.", "At La1, La2 and Sc, a coarser mesh of k-points may change the gradient by up to a quarter, or by 0.04 × 10²¹ V/m² where it is small."]}, "run_times": {"this_property": ["r²SCAN single point with electric field gradients, 2 runs (10 atoms): 15 s (784 k-points) and 19 s (1,452 k-points) on 16 vCPUs (AMD EPYC).", "r²SCAN single point (10 atoms, 392 k-points): 44 s on 4 vCPUs (AMD EPYC).", "Together these used 12 vCPU-minutes."]}}